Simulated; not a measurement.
{"material": "ErBi on InAs(001)", "family": "metallic compounds on III–V and II–VI semiconductors", "design": {"semiconductor": "InAs", "face": "(001)", "contact": "ErBi"}, "name": "ErBi on InAs(001)", "semiconductor": "InAs", "semiconductor_face": "(001)", "contact": "ErBi", "contact_structure": "relaxed from COD 1539423", "contact_space_group": "Fm-3m", "spin": "none, so any magnetic order is left out", "terminating_element": null, "segregated_element": null, "method": "Periodic cells of alternating semiconductor and contact, each with two interfaces and its own orientation of the contact, which takes the strain. The learned potential PET-MAD chose each cell's endings and arrangement. Our DFT code then relaxed all but the semiconductor's middle in r²SCAN (PAW, 480 eV). A barrier joins r²SCAN's Fermi level to the bulk's HSE06 band edges through the electrostatic potential in that middle, with spin–orbit coupling in the valence edge. It and the interface energy are means of the cell's two interfaces. The interface energy is against the bulk semiconductor and the strained contact, whose strain energy is the learned potential's, at the chemical potentials given, which are in the middle of any range that is left free, and against the pure element for any added atoms. That with no reservoir has each cell at the potentials that favour it least, of those that the two crystals allow. A relaxation has settled once its forces are under 0.12 eV/Å and the next step promises under 0.03 eV, or once they are under 0.35 eV/Å and two steps have gained under 0.03 eV.", "check_against_measurements": {"summary": "This method failed its comparison with measurements on such contacts. Against 47 published barriers of cleanly laid contacts on III–V crystals, nearly all pure metals and two on an antimony-covered face, it was 0.30 eV off (root mean square), and 0.19 eV too low on average. The difference between two contacts on one crystal was 0.22 eV off, which is worse than the 0.17 eV of predicting none, though the difference between two semiconductors under one metal did beat that. These compounds, the ordered alloys and interface energies are unchecked. So these values are this method's, and aren't known to be a real contact's.", "properties": {}}, "known_limit": "Where our DFT code holds a lanthanide's 4f shell in the core, it uses pslibrary's PAW files with an added f projector. That projector was set by agreement with VASP, so a repeat in VASP isn't wholly independent.", "notes": ["arsenic's chemical potential is against its layers as r²SCAN relaxed them, which lie much further apart than in grey arsenic", "the 4f electrons of Er are held in the core, as for a trivalent atom", "every interface is clean and at 0 K; the search lets the outer 3 to 4 Å of each crystal mix, which for a reactive metal can take up most or all of the contact, as that may be only 11 Å thick", "the search is short and can miss the lowest arrangement, and the barriers have no image lowering or band bending", "the k-mesh is shifted to leave out the zone's centre, so states at a band's very edge aren't sampled; a negative barrier means that the Fermi level lies in the band, and its size is rough", "VASP supplied the band edges' small steps from the k-mesh to the true extrema, and the spin–orbit shift", "the learned potential was given Y in place of Er"], "caution": "Some of these results are doubtful; see the notes after them.", "electron_barrier_eV": -0.56, "hole_barrier_eV": 0.81, "hse06_band_gap_eV": 0.25, "interface_energy_J_per_m2": -0.87, "interface_energy_with_no_reservoir_J_per_m2": 0.66, "values_are": "means over the cells", "cells_without_a_result": 0, "barrier_standard_error_eV": 0.21, "barrier_standard_error_is": "from the difference between a cell's two interfaces", "chemical_potentials_against_the_elements_eV": {"In": -0.39, "As": -0.39, "Er": -1.06, "Bi": -1.06}, "cells": [{"contact_face": "(100)", "contact_strains_percent": [-2.3, -2.3], "area_angstrom2": 37.3, "formula": "As18Bi7Er13In16", "electron_barrier_eV": -0.56, "hole_barrier_eV": 0.81, "interface_energy_J_per_m2": -0.87, "rough_electron_barriers_at_the_semiconductors_upper_and_lower_faces_from_the_field_in_its_middle_eV": [-0.76, -0.35], "k_mesh": [4, 4, 1], "largest_force_eV_per_angstrom": 0.096, "relaxation_settled": true, "thickest_mixed_layer_angstrom": 3.1, "contact_atoms": 20, "contact_atoms_over_3.6_angstrom_from_the_semiconductors": 10, "structure_from_the_learned_potential": {"lattice_angstrom": [[4.319, 4.319, 0.0], [-4.319, 4.319, 0.0], [-0.86, 2.112, 41.494]], "species": ["As", "Bi", "Er", "Er", "Er", "As", "Er", "In", "In", "As", "As", "In", "In", "As", "As", "In", "In", "As", "As", "In", "In", "As", "As", "In", "In", "As", "As", "In", "In", "As", "As", "In", "In", "As", "As", "In", "In", "Er", "Er", "Er", "As", "As", "Er", "Bi", "Er", "Bi", "Er", "Bi", "Er", "Bi", "Er", "Bi", "Er", "Bi"], "cartesian_positions_angstrom": [[-1.213, 4.365, -15.786], [3.104, 4.338, -15.847], [0.95, 2.187, -15.721], [0.968, 6.52, -15.683], [-1.255, 4.308, -12.955], [0.825, 2.213, -12.912], [3.094, 4.442, -12.785], [0.876, 6.517, -12.108], [-1.865, 6.481, -10.728], [-2.2, 3.998, -10.019], [2.126, 4.646, -9.982], [-0.027, 4.271, -8.422], [-0.014, 0.03, -8.41], [0.022, 2.154, -6.869], [-0.027, 6.468, -6.918], [-2.16, 2.16, -5.344], [2.16, 2.16, -5.344], [-2.16, 4.319, -3.818], [2.16, 4.319, -3.818], [4.319, 4.319, -2.29], [0.0, 4.319, -2.29], [0.0, 2.16, -0.764], [0.0, 6.478, -0.764], [-2.16, 2.16, 0.764], [2.16, 2.16, 0.764], [-2.16, 4.319, 2.29], [2.16, 4.319, 2.29], [4.319, 4.319, 3.818], [0.0, 4.319, 3.818], [0.0, 2.16, 5.344], [0.0, 6.478, 5.344], [2.151, 6.488, 6.875], [-2.147, 6.477, 6.841], [1.997, 4.323, 8.461], [-2.333, 4.323, 8.473], [-0.228, 3.716, 10.085], [-0.244, 0.638, 10.109], [-1.829, 6.493, 10.37], [0.089, 4.34, 13.212], [-4.226, 4.289, 13.225], [-2.074, 6.476, 13.206], [-2.111, 2.156, 13.182], [-2.088, 2.152, 16.038], [-4.248, 4.316, 16.336], [-2.082, 6.471, 16.112], [0.072, 4.307, 16.316], [0.078, 4.311, 19.456], [-2.082, 6.47, 19.452], [-4.24, 4.311, 19.489], [-2.083, 2.15, 19.349], [-2.08, 2.147, 22.502], [-4.237, 4.309, 22.675], [-2.078, 6.469, 22.777], [0.077, 4.306, 22.608]]}, "structure_relaxed_in_r2scan": {"lattice_angstrom": [[4.319, 4.319, 0.0], [-4.319, 4.319, 0.0], [-0.802, 2.057, 41.328]], "species": ["As", "Bi", "Er", "Er", "Er", "As", "Er", "In", "In", "As", "As", "In", "In", "As", "As", "In", "In", "As", "As", "In", "In", "As", "As", "In", "In", "As", "As", "In", "In", "As", "As", "In", "In", "As", "As", "In", "In", "Er", "Er", "Er", "As", "As", "Er", "Bi", "Er", "Bi", "Er", "Bi", "Er", "Bi", "Er", "Bi", "Er", "Bi"], "cartesian_positions_angstrom": [[-1.286, 4.44, -15.776], [3.032, 4.418, -15.746], [0.876, 2.267, -15.67], [0.88, 6.585, -15.655], [-1.468, 4.32, -12.986], [0.687, 2.272, -12.872], [2.994, 4.568, -12.664], [0.66, 6.524, -12.364], [-1.875, 6.449, -10.736], [-2.18, 3.963, -10.008], [2.183, 4.58, -9.908], [-0.016, 4.248, -8.432], [0.024, -0.01, -8.39], [0.025, 2.136, -6.85], [-0.009, 6.438, -6.885], [-2.16, 2.16, -5.344], [2.16, 2.16, -5.344], [-2.16, 4.319, -3.818], [2.16, 4.319, -3.818], [4.319, 4.319, -2.29], [0.0, 4.319, -2.29], [0.0, 2.16, -0.764], [0.0, 6.478, -0.764], [-2.16, 2.16, 0.764], [2.16, 2.16, 0.764], [-2.16, 4.319, 2.29], [2.16, 4.319, 2.29], [4.319, 4.319, 3.818], [0.0, 4.319, 3.818], [0.0, 2.16, 5.344], [0.0, 6.478, 5.344], [2.15, 6.479, 6.889], [-2.135, 6.478, 6.859], [1.986, 4.306, 8.463], [-2.336, 4.332, 8.464], [-0.274, 3.706, 10.111], [-0.276, 0.618, 10.117], [-1.86, 6.48, 10.41], [0.085, 4.349, 13.202], [-4.234, 4.287, 13.209], [-2.082, 6.477, 13.21], [-2.104, 2.159, 13.168], [-2.084, 2.159, 16.054], [-4.246, 4.318, 16.272], [-2.085, 6.478, 16.127], [0.073, 4.318, 16.26], [0.068, 4.32, 19.397], [-2.091, 6.48, 19.377], [-4.25, 4.319, 19.42], [-2.091, 2.16, 19.307], [-2.094, 2.157, 22.458], [-4.249, 4.321, 22.572], [-2.094, 6.484, 22.615], [0.061, 4.32, 22.534]]}}], "notes_on_the_results": {"notes": ["in cell 1 the two interfaces together are rich in the semiconductor's anions, as the search could choose among a face's endings and add atoms; a real contact with fewer to draw on could have another barrier", "at electron barriers under 0.11 eV the Fermi level is inside r²SCAN's own conduction band, whose electrons may hold the barrier up", "in its cell the two crystals have mixed, so the interface isn't abrupt: the barrier there is that of the mixed layer found, and not of the contact's own crystal and face, and the interface energy includes the heat of that reaction, as far as this thin cell and short search let it go", "the search could add or remove atoms at the chemical potentials given, as if from a reservoir, and the interface energy includes what that gained; had the two crystals been their only source, with pure elements left over, the same cells would give 0.66 J/m², or less if those elements reacted in turn"]}, "run_times": ["structure search with the learned potential PET-MAD, 2 runs (54 to 117 atoms): 326 to 644 s each on 16 vCPUs (AMD EPYC).", "r²SCAN relaxation in our DFT code (54 atoms): 42 s on 16 vCPUs (AMD EPYC).", "r²SCAN single point in our DFT code (54 atoms): 147 s on 16 vCPUs (AMD EPYC)."]}